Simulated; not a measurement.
{"formula": "HfZr2C3", "space_group": "C2/m", "property": "relaxed structure and formation energy", "method": {"name": "r²SCAN", "program": "dft", "known_error": "On alloys and other crystals with few anions or none in our tests, it missed measured formation enthalpies by 0.05 eV per atom and volumes by 1.5% on average. Its competing phases and elements may have used any of our builds. Put on one zero, their energies agreed within 0.13 meV per atom in nine of ten, but about one magnetic run in fifty ended in another state."}, "notes": ["A learned potential took the relaxation's first steps, and DFT finished it. No distortion of lower symmetry was looked for, except any that an order of spins or orbitals brings, so the crystal may be unstable against one.", "The values with spin–orbit coupling rest on a further run, with no atom moved. All the others leave it out.", "The hull is built from a list of measured and predicted phases of these elements, in the same method. Most of those were relaxed by a learned potential and then loosely by DFT, which in a few left the potential's cell as it was.", "In our tests the cohesive energies of 22 transition metals missed by 0.4 eV per atom on average, and a compound carries its elements' errors in proportion.", "The states at the Fermi level are averaged over about 0.1 eV.", "A label such as Zr1 counts that element's sites, in the structure's order.", "The formation energy is relative to hcp Hf, ω-Zr (lower in r²SCAN than its usual form) and graphite."], "values": {"formation_energy_eV_per_atom": -1.028, "energy_above_hull_meV_per_atom": 3, "cohesive_energy_eV_per_atom": 7.79, "band_gap_eV": 0.0, "states_at_fermi_level_per_eV_per_atom": 0.13, "unenhanced_sommerfeld_coefficient_mJ_per_K2_per_mol_of_atoms": 0.3, "density_g_per_cm3": 8.53, "volume_Å3_per_atom": 12.88, "magnetic_order": "none", "formation_energy_with_spin_orbit_eV_per_atom": -1.028, "band_gap_with_spin_orbit_eV": 0.0, "states_at_fermi_level_with_spin_orbit_per_eV_per_atom": 0.13, "dimensions_of_bonding": 3, "is_polar": false, "nearest_neighbours_Å": {"Hf–C": 2.33, "Zr–C": 2.34}, "neighbours": {"Hf": "6 C at 2.33 Å, 9 Zr (3 at 3.31 and 6 at 3.32 Å) and 3 Hf (2 at 3.31 and 1 at 3.32 Å) [HfC₆ octahedron]", "Zr1": "6 C at 2.35 Å, 6 Hf (2 at 3.31 and 4 at 3.32 Å) and 6 Zr at 3.31 Å [ZrC₆ octahedron]", "Zr2": "6 C (2 at 2.34 and 4 at 2.36 Å), 8 Zr (6 at 3.31 and 2 at 3.32 Å) and 4 Hf at 3.32 Å [ZrC₆ octahedron]", "Zr3": "6 C (2 at 2.34 and 4 at 2.36 Å), 8 Zr (5 at 3.31 and 3 at 3.32 Å) and 4 Hf (2 at 3.31 and 2 at 3.32 Å) [ZrC₆ octahedron]", "C1": "2 Hf at 2.33 Å and 4 Zr (1 at 2.34, 1 at 2.35 and 2 at 2.36 Å)", "C2": "2 Hf at 2.33 Å and 4 Zr (1 at 2.34, 1 at 2.35 and 2 at 2.36 Å)"}, "lowest_mixture_of_other_formulas": [{"formula": "ZrC", "space_group": "Fm-3m", "share_of_atoms": 0.667, "formation_energy_eV_per_atom": -1.003, "structure_is_from": "the Materials Project"}, {"formula": "HfC", "space_group": "Fm-3m", "share_of_atoms": 0.333, "formation_energy_eV_per_atom": -1.086, "structure_is_from": "the Materials Project"}], "energy_above_that_mixture_meV_per_atom": 3}, "structure": {"cell": {"a": 5.742, "b": 9.943, "c": 5.743, "beta": 109.49}, "sites": [["Hf", "4g", 0, 0.3333, 0], ["Zr", "2a", 0, 0, 0], ["Zr", "2d", 0, 0.5, 0.5], ["Zr", "4h", 0, 0.1666, 0.5], ["C", "4i", 0.2528, 0, 0.7525], ["C", "8j", 0.2499, 0.3323, 0.7526]], "relaxed_in": "r²SCAN", "before_relaxation": {"source": "a calculated one from the Alexandria database", "space_group": "C2/m", "cell": {"a": 5.755, "b": 9.969, "c": 5.754, "beta": 109.43}, "sites": [["Hf", "4g", 0, 0.3333, 0], ["Zr", "2a", 0, 0, 0], ["Zr", "2d", 0, 0.5, 0.5], ["Zr", "4h", 0, 0.1665, 0.5], ["C", "4i", 0.2534, 0, 0.753], ["C", "8j", 0.2498, 0.3321, 0.7531]]}}, "notes_on_the_results": {"notes": ["Through its 6 C, Hf shares edges with 3 Hf and 9 Zr, and corners with 6 Zr. Through its 6 C, Zr1 shares edges with 6 Hf and 6 Zr, and corners with 6 Zr (Zr–C–Zr 179°). Through their 6 C, Zr2 and Zr3 each share edges with 4 Hf and 8 Zr, and corners with 4 Hf and 2 Zr (Zr–C–Zr 179°).", "Another structure of this formula, one from OQMD in space group P-3m1, is level with the crystal, and has nearly the same volume.", "No lower state came from starting with parallel spins.", "Its electrons could fill whole bands, but these overlap the next by at least 1.37 eV."]}, "run_times": {"relaxation_and_ground_state": ["The learned potential PET-MAD, first guess at the structure, which DFT may not use (12 atoms): 9 s on 4 vCPUs (Intel Xeon).", "r²SCAN single point, 2 runs (12 atoms): 16 s (4×4×4 k-mesh, spin-polarised) and 17 s (6×6×6 k-mesh, light settings) on 4 vCPUs (AMD EPYC).", "r²SCAN single point, 3 runs (12 atoms): from 10 s (6×6×6 k-mesh, spin-polarised, light settings) to 12 s (576 k-points) on 16 vCPUs (AMD EPYC), summing to 32 s.", "r²SCAN relaxation (12 atoms, 294 k-points, 5 steps): 12 s on 16 vCPUs (AMD EPYC).", "r²SCAN single point with band energies (12 atoms, 288 k-points, bands at 454 k-points): 29 s on 16 vCPUs (Intel Xeon).", "r²SCAN single point with density of states (12 atoms, 5×5×5 k-mesh, 10×10×10 k-mesh for the density of states): 10 s on 16 vCPUs (AMD EPYC).", "r²SCAN+SOC single point with density of states (12 atoms, 5×5×5 k-mesh, 10×10×10 k-mesh for the density of states): 32 s on 16 vCPUs (AMD EPYC).", "Together these used 33 vCPU-minutes."]}}